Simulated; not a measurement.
{"formula": "V5MoCr4", "space_group": "P4/mmm", "property": "altermagnetism and spin splitting", "method": {"name": "r²SCAN", "program": "dft", "known_error": "Its classing of a given order agreed with a second analysis for all 137 antiferromagnets in our tests, so it is as sure as the calculated order and structure."}, "notes": ["In the calculated order, spins are opposed in all of the Cr1–V2 pairs at 2.55 Å and in all of the Cr2–V3 pairs at 2.56 Å. An element's sites are numbered as they come in the structure. The real crystal's pattern can be another.", "The remaining notes are on the crystal's structure and ground state.", "r²SCAN puts the magnetic metals Cr, Fe and Co too low in energy beside many of their compounds, so one that has been made can seem unstable, most of all where that element is among its competing phases.", "r²SCAN can give a metal moments that are too large, or that the real one lacks, and can choose the wrong order."], "values": {"is_altermagnet": false, "largest_spin_moment_within_a_sphere_μB": 1.7}, "structure": {"cell": {"a": 2.97, "c": 14.837}, "sites": [["V", "1a", 0, 0, 0], ["V", "2g", 0, 0, 0.196], ["V", "2g", 0, 0, 0.3944], ["Mo", "1d", 0.5, 0.5, 0.5], ["Cr", "2h", 0.5, 0.5, 0.0987], ["Cr", "2h", 0.5, 0.5, 0.296]], "relaxed_in": "r²SCAN", "starting_structure": "a calculated one from the Alexandria database"}, "ground_state": {"method": "r²SCAN", "program": "dft", "energy_above_hull_meV_per_atom": 43, "magnetic_order": "antiferromagnetic"}, "notes_on_the_results": {"notes": ["It isn't an altermagnet, since a translation takes one spin's atoms to the other's, which makes the two spins' bands the same at every k-point. None of the orders that were searched is one."]}}